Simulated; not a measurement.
{"formula": "HfIr3", "space_group": "Pm-3m", "property": "phonon spectrum", "method": {"name": "harmonic phonons by finite displacements in r²SCAN", "program": "The DFT code for the forces and phonopy 4.13 for the interpolation, with our own scripts for the force constants and sums", "known_error": "In our tests on crystals that r²SCAN makes metals without moments, the entropy at 298 K was typically 2% from the measured one and at worst 13% too low (13 crystals), the highest optical frequency at Γ, without any longitudinal shift, typically 4% and at worst 14% (14), and the zone's boundary wasn't tested."}, "notes": ["The force constants are from frozen waves at 6 distinct wavevectors, on a superlattice that is at least 13 Å across.", "The electrons are smeared by 0.15 eV, which weakens any anomaly that comes from the Fermi surface.", "The sums over the modes are given whether or not the crystal survives to each temperature, and leave out anharmonicity, thermal expansion and the electrons' part.", "The k-points can move a metal's low modes far: in our tests a denser mesh raised one by half in one metal, and made a large imaginary one real in another.", "An instability that the Fermi surface causes between the calculated wavevectors could be missed, as could a weak one to a uniform strain.", "The Debye temperature is that of a Debye spectrum with the same mean frequency, and can lie far from the usual one, which rests on the sound waves.", "The dispersion's lines are in the reciprocal axes of the conventional cell, and run from Γ up to the wave that doubles the primitive cell. A point with * is interpolated, which is least sure for the lowest branches, and can make a real mode imaginary.", "The values leave out spin–orbit coupling."], "values": {"has_imaginary_modes": false, "highest_frequency_cm-1": 203, "optical_frequencies_at_gamma_cm-1": [132, 132, 132, 139, 139, 139, 175, 175, 175], "frequencies_at_zone_boundary_cm-1": {"R": [90, 90, 90, 106, 106, 127, 127, 127, 186, 186, 186, 203], "X": [106, 106, 109, 109, 149, 149, 152, 154, 156, 163, 163, 168], "M": [111, 111, 126, 127, 144, 144, 144, 151, 160, 171, 178, 178]}, "dispersion_cm-1": {"(ζ, 0, 0)": {"ζ = 0": [0, 0, 0, 132, 132, 132, 139, 139, 139, 175, 175, 175], "ζ = 1/8*": [36, 36, 49, 132, 132, 135, 138, 138, 141, 174, 174, 177], "ζ = 1/4*": [66, 66, 94, 129, 129, 139, 139, 143, 146, 171, 171, 180], "ζ = 3/8*": [90, 90, 121, 121, 131, 145, 145, 152, 152, 167, 167, 177], "ζ = 1/2": [106, 106, 109, 109, 149, 149, 152, 154, 156, 163, 163, 168]}, "(ζ, ζ, 0)": {"ζ = 0": [0, 0, 0, 132, 132, 132, 139, 139, 139, 175, 175, 175], "ζ = 1/8*": [35, 50, 76, 131, 133, 136, 138, 139, 143, 173, 176, 177], "ζ = 1/4": [69, 92, 129, 130, 133, 137, 138, 139, 158, 168, 176, 177], "ζ = 3/8*": [97, 119, 124, 127, 133, 142, 143, 157, 159, 171, 172, 177], "ζ = 1/2": [111, 111, 126, 127, 144, 144, 144, 151, 160, 171, 178, 178]}, "(ζ, ζ, ζ)": {"ζ = 0": [0, 0, 0, 132, 132, 132, 139, 139, 139, 175, 175, 175], "ζ = 1/8*": [49, 49, 94, 130, 130, 137, 141, 141, 142, 175, 175, 176], "ζ = 1/4*": [84, 84, 120, 120, 134, 144, 144, 144, 159, 177, 177, 178], "ζ = 3/8*": [95, 95, 109, 109, 113, 129, 133, 133, 182, 183, 183, 194], "ζ = 1/2": [90, 90, 90, 106, 106, 127, 127, 127, 186, 186, 186, 203]}}, "density_of_states": {"bin_width_cm-1": 20, "percent_of_modes": [0, 0, 1, 2, 7, 15, 27, 17, 25, 5, 0]}, "mean_frequency_cm-1": 139, "mean_frequency_by_element_cm-1": {"Hf": 141, "Ir": 138}, "debye_temperature_of_the_mean_frequency_K": 267, "widest_gap_cm-1": 0, "zero_point_energy_meV_per_atom": 25.9, "vibrational_free_energy_meV_per_atom": {"50 K": 25, "100 K": 22, "200 K": 1, "298 K": -32, "600 K": -174, "1000 K": -423}, "vibrational_entropy_J_per_K_mol_atoms": {"50 K": 3.1, "100 K": 12.3, "200 K": 26.7, "298 K": 36.1, "600 K": 53.2, "1000 K": 65.9}, "isochoric_heat_capacity_J_per_K_mol_atoms": {"50 K": 8.1, "100 K": 18.0, "200 K": 22.9, "298 K": 24.0, "600 K": 24.7, "1000 K": 24.9}, "isochoric_specific_heat_at_298_K_J_per_g_K": 0.127, "mean_on_site_force_constant_N_per_m": {"Hf": 222, "Ir": 226}, "rms_displacement_along_one_axis_at_298_K_Å": {"Hf": 0.052, "Ir": 0.05}, "rms_displacement_along_one_axis_at_0_K_Å": {"Hf": 0.027, "Ir": 0.026}}, "structure": {"cell": {"a": 3.942}, "sites": [["Hf", "1a", 0, 0, 0], ["Ir", "3c", 0, 0.5, 0.5]], "relaxed_in": "r²SCAN", "starting_structure": "a measured one from the Crystallography Open Database"}, "ground_state": {"method": "r²SCAN", "program": "dft", "energy_above_hull_meV_per_atom": 0, "magnetic_order": "none"}, "notes_on_the_results": {"notes": ["The zone's boundary is listed only where a wave doubles the cell. The softest mode there has 65% of its kinetic energy on Hf and 35% on Ir. Hf moves furthest.", "The spectrum has no gap wider than 6 cm⁻¹."]}, "run_times": {"this_property": ["r²SCAN single point (4 atoms, 3,456 k-points): 13 s on 4 vCPUs (AMD EPYC).", "r²SCAN single point, 10 runs: from 30 s (4 atoms, 3,456 k-points) to 2.4 min (16 atoms, 864 k-points) on 16 vCPUs, summing to 13 min.", "phonopy, phonon spectrum and thermal properties from given force constants (4 atoms): 2 s on 4 vCPUs (AMD EPYC).", "phonopy, phonon density of states from given force constants (4 atoms): 2 s on 4 vCPUs (AMD EPYC).", "phonopy, phonon dispersion from given force constants (4 atoms): 1 s on 4 vCPUs (AMD EPYC).", "Together these used 3.5 vCPU-hours."]}}